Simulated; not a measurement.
{"formula": "V6O11", "space_group": "P-1", "property": "band gap", "method": {"name": "HSE06, without phonons or spin–orbit coupling", "program": "dft", "known_error": "In our tests on seven magnetic oxides of Ti or V, HSE06's gap was 0.9 to 2.2 eV wider than the measured one."}, "notes": ["The least direct gap is taken within one spin.", "HSE06's band edges were sought on its k-mesh, at points where the ground state's bands lie at or near their edges, and where its own levels pointed to a narrower gap. So a place that symmetry doesn't fix is usually taken from those bands, and is only rough.", "HSE06 can hold up moments and open a false gap in a compound that is really a metal, as many with one d electron or a mixed valence are.", "Coordinates of k are in the reciprocal axes of the conventional cell.", "The remaining notes are on the crystal's structure and ground state.", "r²SCAN+U can choose the wrong magnetic order, or give one to a crystal that really has none."], "caution": "The crystal's structure or ground state is in some doubt; see the notes after the results.", "structure": {"cell": {"a": 5.477, "b": 6.959, "c": 9.631, "alpha": 89.2, "beta": 80.3, "gamma": 72.09}, "sites": [["V", "2i", 0.1773, 0.2991, 0.0697], ["V", "2i", 0.1919, 0.7963, 0.0646], ["V", "2i", 0.241, 0.3537, 0.4125], ["V", "2i", 0.2378, 0.8563, 0.4219], ["V", "2i", 0.2902, 0.9393, 0.7633], ["V", "2i", 0.2996, 0.4245, 0.7482], ["O", "2i", 0.009, 0.5945, 0.1093], ["O", "2i", 0.0617, 0.9167, 0.2453], ["O", "2i", 0.0943, 0.1408, 0.471], ["O", "2i", 0.1247, 0.4819, 0.6095], ["O", "2i", 0.1839, 0.6995, 0.8567], ["O", "2i", 0.2049, 0.0472, 0.9715], ["O", "2i", 0.3369, 0.2385, 0.2101], ["O", "2i", 0.366, 0.5771, 0.3457], ["O", "2i", 0.4053, 0.8041, 0.5721], ["O", "2i", 0.4426, 0.1433, 0.705], ["O", "2i", 0.4812, 0.3209, 0.935]], "relaxed_in": "r²SCAN+U (U = 1 eV on V)", "starting_structure": "a calculated one from the Materials Project"}, "values": {"band_gap_eV": 1.49, "gap_type": "indirect", "valence_top_at": "zone-boundary point k = (0, 0.5, −0.5)", "conduction_bottom_at": "near k = (0.4, 0.04, 0.25)", "least_direct_gap_eV": 1.55, "least_direct_gap_at": "near k = (0.44, 0.24, 0.08)", "sizes_of_the_largest_moments_within_atomic_spheres_μB": {"V": 1.45}}, "ground_state": {"method": "r²SCAN+U", "program": "dft", "energy_above_hull_meV_per_atom": 0, "band_gap_eV": 0.39, "magnetic_order": "ferromagnetic"}, "notes_on_the_results": {"notes": ["Both edges belong to the majority spin.", "The remaining notes are on the crystal's structure and ground state.", "Learned potentials relaxed some other structures of this formula and put them higher, and DFT didn't calculate them, so one may still be lower."]}, "run_times": {"this_property": ["HSE06 single point with band energies (34 atoms, 24 k-points, bands at 7 k-points, spin-polarised): 28 min on 16 vCPUs (AMD EPYC)."]}}